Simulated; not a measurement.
{"formula": "MgHg2", "space_group": "I4/mmm", "property": "phonon spectrum", "method": {"name": "harmonic phonons by finite displacements in r²SCAN", "program": "The DFT code for the forces and phonopy 4.13 for the interpolation, with our own scripts for the force constants and sums", "known_error": "In our tests on crystals that r²SCAN makes metals without moments, the entropy at 298 K was typically 2% from the measured one and at worst 13% too low (13 crystals), the highest optical frequency at Γ, without any longitudinal shift, typically 4% and at worst 14% (14), and the zone's boundary wasn't tested."}, "notes": ["The force constants are from frozen waves at 10 distinct wavevectors, on a superlattice that is at least 10 Å across.", "The electrons are smeared by 0.15 eV, which weakens any anomaly that comes from the Fermi surface.", "The sums over the modes are given whether or not the crystal survives to each temperature, and leave out anharmonicity, thermal expansion and the electrons' part.", "The k-points can move a metal's low modes far: in our tests a denser mesh raised one by half in one metal, and made a large imaginary one real in another.", "An instability that the Fermi surface causes between the calculated wavevectors could be missed, as could a weak one to a uniform strain.", "The Debye temperature is that of a Debye spectrum with the same mean frequency, and can lie far from the usual one, which rests on the sound waves.", "The dispersion's lines are in the reciprocal axes of the conventional cell, and run from Γ up to the wave that doubles the primitive cell. A point with * is interpolated, which is least sure for the lowest branches, and can make a real mode imaginary.", "Wavevectors q are in the reciprocal axes of the conventional cell.", "The values leave out spin–orbit coupling."], "structure": {"cell": {"a": 3.866, "c": 8.725}, "sites": [["Mg", "2a", 0, 0, 0], ["Hg", "4e", 0, 0, 0.3329]], "relaxed_in": "r²SCAN", "starting_structure": "a measured one from the Crystallography Open Database"}, "values": {"has_imaginary_modes": false, "highest_frequency_cm-1": 221, "optical_frequencies_at_gamma_cm-1": [63, 63, 107, 120, 120, 208], "frequencies_at_zone_boundary_cm-1": {"q = (0, 0, 1)": [25, 25, 47, 47, 57, 96, 133, 133, 221], "q = (1/2, 1/2, 0)": [30, 31, 45, 52, 79, 99, 132, 145, 209], "q = (1/2, 0, 1/2)": [39, 46, 50, 52, 76, 79, 119, 156, 212]}, "dispersion_cm-1": {"(ζ, 0, 0)": {"ζ = 0": [0, 0, 0, 63, 63, 107, 121, 121, 208], "ζ = 1/4*": [22, 26, 42, 59, 64, 95, 122, 142, 210], "ζ = 1/2": [35, 46, 51, 56, 60, 93, 120, 156, 213], "ζ = 3/4*": [32, 32, 49, 53, 57, 96, 127, 146, 217], "ζ = 1": [25, 25, 47, 47, 57, 96, 133, 133, 221]}, "(ζ, ζ, 0)": {"ζ = 0": [0, 0, 0, 63, 63, 107, 121, 121, 208], "ζ = 1/8*": [6, 16, 35, 59, 66, 99, 122, 133, 209], "ζ = 1/4": [17, 28, 50, 58, 73, 98, 126, 143, 210], "ζ = 3/8*": [26, 32, 45, 57, 78, 102, 130, 143, 210], "ζ = 1/2": [30, 31, 45, 52, 79, 99, 132, 145, 209]}, "(0, 0, ζ)": {"ζ = 0": [0, 0, 0, 63, 63, 107, 121, 121, 208], "ζ = 1/4*": [8, 8, 31, 61, 61, 102, 123, 123, 208], "ζ = 1/2": [16, 16, 55, 56, 56, 92, 127, 127, 211], "ζ = 3/4*": [22, 22, 50, 50, 60, 92, 131, 131, 217], "ζ = 1": [25, 25, 47, 47, 57, 96, 133, 133, 221]}}, "density_of_states": {"bin_width_cm-1": 20, "percent_of_modes": [2, 17, 25, 12, 11, 0, 13, 9, 0, 0, 11, 0]}, "mean_frequency_cm-1": 90, "mean_frequency_by_element_cm-1": {"Mg": 152, "Hg": 59}, "debye_temperature_of_the_mean_frequency_K": 173, "widest_gap_cm-1": 52, "branch_groups": [{"branches": 6, "range_cm-1": [0, 107], "kinetic_energy_percent": {"Hg": 95}}, {"branches": 2, "range_cm-1": [119, 156], "kinetic_energy_percent": {"Mg": 87, "Hg": 13}}, {"branches": 1, "range_cm-1": [208, 221], "kinetic_energy_percent": {"Mg": 94}}], "zero_point_energy_meV_per_atom": 16.7, "vibrational_free_energy_meV_per_atom": {"50 K": 14, "100 K": 4, "200 K": -32, "298 K": -80, "600 K": -270, "1000 K": -583}, "vibrational_entropy_J_per_K_mol_atoms": {"50 K": 13.1, "100 K": 25.9, "200 K": 41.7, "298 K": 51.3, "600 K": 68.5, "1000 K": 81.2}, "isochoric_heat_capacity_J_per_K_mol_atoms": {"50 K": 15.4, "100 K": 21.1, "200 K": 23.8, "298 K": 24.4, "600 K": 24.8, "1000 K": 24.9}, "isochoric_specific_heat_at_298_K_J_per_g_K": 0.172, "mean_on_site_force_constant_N_per_m": {"Mg": 36, "Hg": 53}, "rms_displacement_along_one_axis_at_298_K_Å": {"Mg": 0.174, "Hg": 0.159}, "rms_displacement_along_one_axis_at_0_K_Å": {"Mg": 0.073, "Hg": 0.043}, "rms_displacement_by_axis_at_298_K_Å": {"Mg": {"c": 0.124, "perpendicular to c": 0.194}, "Hg": {"c": 0.124, "perpendicular to c": 0.174}}}, "ground_state": {"method": "r²SCAN", "program": "dft", "energy_above_hull_meV_per_atom": 19, "magnetic_order": "none"}, "notes_on_the_results": {"notes": ["The zone's boundary is listed only where a wave doubles the cell. The softest mode there has 100% of its kinetic energy on Hg, and moves the atoms mostly perpendicular to c. Hg moves furthest."]}, "run_times": {"this_property": ["r²SCAN single point, 12 runs: from 34 s (3 atoms, 2,304 k-points) to 7.3 min (12 atoms, 576 k-points) on 4 vCPUs, summing to 31 min.", "r²SCAN single point, 12 runs: from 11 s (3 atoms, 2,304 k-points) to 92 s (12 atoms, 576 k-points) on 16 vCPUs, summing to 8.1 min.", "r²SCAN single point, 2 runs (12 atoms, 576 k-points): 4 s each on one H100 GPU.", "phonopy, phonon spectrum and thermal properties from given force constants (3 atoms): 2 s on 4 vCPUs (AMD EPYC).", "phonopy, phonon density of states from given force constants (3 atoms): 2 s on 4 vCPUs (Intel Xeon).", "phonopy, phonon dispersion from given force constants (3 atoms): 2 s on 4 vCPUs (AMD EPYC).", "Together these used 4.2 vCPU-hours and 8 s of an H100."]}}